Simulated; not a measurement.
{"material": "A free film of tetragonal (P4₂/nmc) HfO2 with (001) faces, 2 layers of cations thick, at its crystal's own lattice, with 2 × (H2O taken up) on each face of the cell", "series": ["A free film of tetragonal (P4₂/nmc) HfO2 with (001) faces, 2 layers of cations thick, at its crystal's own lattice, with both faces ended alike. What changes is the ending.", "A free film of tetragonal (P4₂/nmc) HfO2 with (001) faces, at its crystal's own lattice, with 2 × (H2O taken up) on each face of the cell. What changes is the thickness.", "A free film of HfO2 with faces that come from the fluorite cube's {100}, 2 layers of cations thick, at its crystal's own lattice, with 2 × (H2O taken up) on each face of the cell. What changes is the phase and its face.", "A free film of a compound in the phase tetragonal (P4₂/nmc) with (001) faces, 2 layers of cations thick, at its crystal's own lattice, with 2 × (H2O taken up) on each face of the cell. What changes is the compound."], "method": "Plane-wave PAW DFT in VASP 6.6.1, with static nuclei and a 600 eV cutoff, on a neutral periodic film of Hf4O12H8 with 14 Å of vacuum and a dipole correction. It was cut from the crystal's r²SCAN+rVV10 structure (indexed on a cell of 3.565, 3.565 and 5.157 Å at 90.0°, 90.0° and 90.0°), with a face of 5.042 × 5.042 Å at 90.0°. Energies are on a 2×2 k-mesh that is shifted off Γ. Levels are on a 2×2 one with Γ, which can miss a band's edge, and so are HSE06's energies, as differences from r²SCAN+rVV10's. One-shot HSE06 is HSE06's energy and levels on r²SCAN+rVV10's orbitals, without self-consistency. There is no vibrational energy, substrate or electrode. The learned potential PET-MAD, with an electrostatic term of ours, relaxed 543 arrangements of a face on 1 cut of the crystal, with the inside held, and then 76 whole films. It also relaxed 28 starts made from the forms that like films take at another thickness or strain, in a smaller cell or in a like compound. This film comes from such a start. With steps from PET-MAD, r²SCAN+rVV10 relaxed 10 structures, and this is the lowest that keeps the phase. The others ended +0.05, -0.15, -0.17, +0.43, -0.52, -0.55, -0.55, -0.61 and -0.63 eV from it. One that only DFT keeps may have little or no barrier against leaving its phase. No larger cell was searched, and no other phase unless this film or a like one fell into it. Every atom was free, with no symmetry. The other functionals' values are single points on that structure and on its crystal's. By our own marks, a film keeps its phase if at most a twentieth of its middle layers' bonds break, as few are new, and as vectors they lie within 0.3 Å of the crystal's on average, and keep 40% of the differences between their lengths. A bond that moves by over 1.2 Å counts as broken.", "known_errors": ["r²SCAN+rVV10's adsorption energies of water, with no vibrations, against 10 heats measured on oxides' powders: 39% off on average (our mark is 25%), and 10 are too large in size; the changes between them are 59% off (mark 50%), and 26 of 33 go the right way. This missed our marks.", "r²SCAN+rVV10's adsorption energies of water and ammonia, with no vibrations, against 6 from thermal desorption off single faces of TiO2 and MgO: 24% off on average (our mark is 25%), and 5 are too large in size; the changes between them are 40% off (mark 50%), and 6 of 6 go the right way. This met our marks.", "r²SCAN+rVV10's surface energies with water, against 7 measured on powders: 62% off on average (our mark is 25%), and 0 are too large in size; the changes between them are 92% off (mark 50%), and 13 of 17 go the right way. This missed our marks.", "The crystals' ionisation energies in HSE06, one-shot or self-consistent, against 9 from photoemission on oxides and GaN: 7% off on average (our mark is 10%), and 3 are too large in size; the changes between them are 71% off (mark 50%), and 24 of 27 go the right way. This missed our marks.", "A search with twice the effort, from another seed, found a lower form, by over 0.02 J/m², in 3 of 34 films with an ending or moved ions that keep their phase. The largest gain was 0.09 J/m², or 8% of their mean surface energy.", "The records give the forms so found, but a film with no such start may have missed as much.", "With hydrogen on the faces, the levels depend on which of several nearly tied arrangements is lowest. In 33 of our first 94 watered films with several forms, those within 0.1 eV of each other differed by over 0.5 eV in the vacuum's step, and by up to 1.9 eV, or 30% of an ionisation energy.", "In PBEsol, Quantum ESPRESSO's energies for each area differ from VASP's by 1.1% on average, in 82 of our bare films.", "On average over the 348 of our bare HfO2 films that had both, one-shot HSE06 differs from self-consistent HSE06 by 0.3% in the energy for each area, +0.05 eV (+0.6%) in the ionisation energy and +0.13 eV (+2.5%) in the gap.", "Another code, our DFT code, with its own PAW files, puts the polar, antipolar and tetragonal crystals' r²SCAN+rVV10 energies over the monoclinic's within 2.1 meV per cation of VASP's, and within 3.5%."], "doubts": ["Some of these results are doubtful; see the notes after them."], "thickness_at_the_crystal's_density_nm": 0.52, "r²SCAN+rVV10_phase": "Of the 16 bonds that its middle has as cut, it has broken 0, and it has made 0 new. As vectors they lie 0.24 Å from the crystal's, and have 50% of the differences between their lengths. The coordination there is 7.2. So it keeps its phase. It is only metastable, as another film that was found lies 0.63 eV a cell (157 meV per cation) lower in r²SCAN+rVV10, at the same lattice. Of the 16 bonds that that one's middle has as cut, it has broken 0, and it has made 0 new. As vectors they lie 0.34 Å from the crystal's, and have 0% of the differences between their lengths. The coordination there is 7.4. So it has left its phase, as it was cut.", "energies": {"about": "The film's energy over that of its crystal and the gases, for the area of its two faces, so it's their mean. The cell takes up 4 H2O, as free molecules at 0 K.", "surface_energy_J_per_m2": {"r²SCAN+rVV10": -0.006, "r²SCAN": -0.024, "PBEsol": -0.123, "LDA": -0.508, "one-shot HSE06": 0.131, "HSE06": 0.126}, "the_compound's_usual_phase": "monoclinic (P2₁/c)", "the_film's_energy_over_that_phase's_crystal_and_the_gases_meV_per_cation": {"r²SCAN+rVV10": 123.1, "r²SCAN": 128.5, "PBEsol": 37.4, "LDA": -288.5, "one-shot HSE06": 259.5, "HSE06": 255.1}, "its_own_crystal's_part_of_that_meV_per_cation": {"r²SCAN+rVV10": 127.8, "r²SCAN": 147.5, "PBEsol": 134.8, "LDA": 114.6, "one-shot HSE06": 155.5, "HSE06": 154.7}, "coverage": "7.87 × (H2O taken up) per nm²", "energy_of_the_change_from_the_bare_film_eV": {"for": "each (H2O taken up)", "r²SCAN+rVV10": -1.3, "r²SCAN": -1.111, "PBEsol": -1.15, "LDA": -1.68, "one-shot HSE06": -0.865, "HSE06": -0.866, "methods_agree_on_the_sign": "yes"}}, "r²SCAN+rVV10_stress": {"about": "The film's stress beyond its crystal's, as the mean of its two faces. It's positive where a face would shrink, and x is along the cell's first axis.", "surface_stress_N_per_m": {"xx": -0.75, "yy": -2.23, "xy": -0.93}}, "levels_eV": {"the_top's_vacuum_over_the_bottom's": {"r²SCAN+rVV10": -0.54, "r²SCAN": -0.55, "PBEsol": -0.51, "LDA": -0.5, "HSE06": -0.57}, "about_the_edges": "Against the vacuum beside each face. The film's own edges are its last filled and first empty levels, wherever in the film they lie. The crystal's edges are those of the bulk, placed by the mean potential at the middle layers' cations, so they leave out surface states and confinement.", "the_film's_own_edges": {"r²SCAN+rVV10": {"top": {"ionisation_energy": 5.11, "electron_affinity": 0.71}, "bottom": {"ionisation_energy": 5.65, "electron_affinity": 1.25}, "gap": 4.4}, "one-shot HSE06": {"top": {"ionisation_energy": 5.89, "electron_affinity": 0.57}, "bottom": {"ionisation_energy": 6.43, "electron_affinity": 1.12}, "gap": 5.31}, "HSE06": {"top": {"ionisation_energy": 5.82, "electron_affinity": 0.66}, "bottom": {"ionisation_energy": 6.38, "electron_affinity": 1.22}, "gap": 5.16}}, "the_crystal's_edges": {"r²SCAN+rVV10": {"top": {"ionisation_energy": 5.41, "electron_affinity": 0.25}, "bottom": {"ionisation_energy": 5.96, "electron_affinity": 0.79}, "gap": 5.17}, "one-shot HSE06": {"top": {"ionisation_energy": 6.13, "electron_affinity": -0.22}, "bottom": {"ionisation_energy": 6.67, "electron_affinity": 0.32}, "gap": 6.35}, "HSE06": {"top": {"ionisation_energy": 6.1, "electron_affinity": -0.15}, "bottom": {"ionisation_energy": 6.67, "electron_affinity": 0.42}, "gap": 6.25}}, "change_in_the_crystal's_ionisation_energy_from_the_bare_film_as_the_faces'_mean": {"r²SCAN+rVV10": -1.95, "one-shot HSE06": -1.95, "HSE06": -1.99, "methods_agree_on_the_sign": "yes"}}, "r²SCAN+rVV10_structure": {"about": "Coordinations are Hoppe's effective ones, with their weighted bond lengths. An anion's charge is Bader's, with its hydrogens'. A face's anions are those down to 1.2 Å under its outer layer of cations.", "space_group_within_0.05_A": "P1", "its_cut_leaves_two_like_faces": true, "the_crystal": {"coordination": 6.8, "bond_A": 2.143, "bader_charge_e": 2.67, "anions": ["8 O on 4 cations at 2.21 Å, -1.33 e"]}, "layers_of_cations_from_the_top": {"coordination": [7.0, 7.4], "bond_A": [2.155, 2.167], "bader_charge_e": [2.66, 2.69]}, "spacings_between_them_A": [2.537], "their_changes_from_the_crystal's_percent": [-1.6], "each_face's_anions_and_any_foreign_ones_inside": {"top": ["1 O on 2 cations at 2.05 Å, -1.29 e", "2 O on 4 cations at 2.20 Å, -1.33 e", "2 OH on 2 cations at 2.23 Å, -0.70 e", "1 OH2 on 2 cations at 2.37 Å, +0.01 e"], "bottom": ["2 O on 4 cations at 2.20 Å, -1.32 e", "4 OH on 2 cations at 2.20 Å, -0.68 e"]}, "cell_A": [[5.042, 0.0, 0.0], [0.0, 5.042, 0.0], [0.0, 0.0, 20.9]], "fractional_positions": {"H": "0.7374 0.7204 0.6646; 0.2540 0.2496 0.6587; 0.9678 0.5149 0.6338; 0.5351 0.0259 0.6110; 0.5501 0.5376 0.3777; 0.9469 0.0293 0.3682; 0.2728 0.2428 0.3439; 0.2612 0.7578 0.3354", "O": "0.8170 0.6567 0.6257; 0.1721 0.3284 0.6217; 0.6777 0.1667 0.6103; 0.3158 0.8192 0.6071; 0.7513 0.7868 0.5062; 0.2449 0.2213 0.5021; 0.7361 0.2967 0.4937; 0.2556 0.7156 0.4898; 0.6835 0.6778 0.3863; 0.3213 0.3270 0.3835; 0.8216 0.1686 0.3822; 0.1924 0.8323 0.3742", "Hf": "0.0143 0.9977 0.5613; 0.4850 0.5037 0.5567; 0.5123 0.0011 0.4400; 0.9922 0.4976 0.4352"}}, "notes_on_the_results": {"doubts": ["Any faces with which it leaves its phase are passed over, so its faces needn't be those that it has at other thicknesses.", "No barrier towards the lower film was calculated, so this one may only rest on a shoulder on the way there.", "The bare film keeps this phase only while its symmetry is held, and the ending's energy counts from that held film."]}, "run_times": ["a crystal's r²SCAN+rVV10 relaxation in VASP, with steps from PET-MAD, 6 runs (12 atoms): 264 to 519 s each on 8 vCPUs (AMD EPYC).", "a search of the faces with the learned potential PET-MAD, 5 runs (12 to 24 atoms): 115 to 271 s each on 16 vCPUs (AMD EPYC, Intel Xeon).", "a film's r²SCAN+rVV10 relaxation in VASP, with steps from PET-MAD, 4 runs (12 atoms): 115 to 755 s each on 8 vCPUs (AMD EPYC, Intel Xeon).", "a film's r²SCAN+rVV10 relaxation in VASP, with steps from PET-MAD, 10 runs (24 atoms): 140 to 1,293 s each on 16 vCPUs (AMD EPYC, Intel Xeon).", "relaxations with the learned potential PET-MAD, 6 runs (24 atoms): 33 to 92 s each on 8 vCPUs (AMD EPYC, Intel Xeon).", "a film's single points in VASP, in r²SCAN+rVV10, r²SCAN, PBEsol and the LDA, with Bader's charges by critic2 (24 atoms): 200 s on 16 vCPUs (AMD EPYC).", "a film's one-shot HSE06 single point in VASP, after one in r²SCAN+rVV10, 2 runs (12 to 24 atoms): 70 to 133 s each on 16 vCPUs (AMD EPYC).", "a film's HSE06 single point in VASP, after one in r²SCAN+rVV10, 2 runs (12 to 24 atoms): 329 to 532 s each on 16 vCPUs (AMD EPYC).", "a crystal's single points in VASP, in r²SCAN+rVV10, r²SCAN, PBEsol and the LDA, with Bader's charges by critic2, 2 runs (12 atoms): 239 to 288 s each on 8 vCPUs (AMD EPYC).", "a crystal's one-shot HSE06 single point in VASP, after one in r²SCAN+rVV10, 3 runs (12 atoms): 135 to 173 s each on 8 vCPUs (AMD EPYC).", "a crystal's HSE06 single point in VASP, after one in r²SCAN+rVV10 (12 atoms): 555 s on 16 vCPUs (AMD EPYC).", "a crystal's HSE06 single point in VASP, after one in r²SCAN+rVV10, 2 runs (12 atoms): 583 to 947 s each on 32 vCPUs (AMD EPYC).", "a crystal's r²SCAN+rVV10 relaxation in VASP, with steps from PET-MAD, 3 runs (12 to 24 atoms): 415 to 482 s each on 16 vCPUs (AMD EPYC).", "a crystal's single points in VASP, in r²SCAN+rVV10, r²SCAN, PBEsol and the LDA, with Bader's charges by critic2 (12 atoms): 176 s on 16 vCPUs (AMD EPYC).", "a film's single points in VASP, in r²SCAN+rVV10, r²SCAN, PBEsol and the LDA, with Bader's charges by critic2 (12 atoms): 183 s on 8 vCPUs (AMD EPYC).", "a molecule's r²SCAN+rVV10 relaxation in VASP, and its single points in the other functionals (3 atoms): 457 s on 16 vCPUs (AMD EPYC)."]}